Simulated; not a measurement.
{"formula": "Sm3CoGaS7", "space_group": "P6_3", "property": "a calculation that gave no result", "of": {"calculation": "the electrons' response", "settings": {"functional": "hse06"}}, "method": {"name": "the electrons' response in HSE06, for the crystal as relaxed in r²SCAN", "program": "our DFT code"}, "notes": ["The remaining notes are on the crystal's structure and ground state.", "Sm is calculated as trivalent, with its 4f electrons held in the core, so their moment and levels are left out. Its PAW file is pslibrary's, regenerated with an added f projector that was set by agreement with VASP.", "Sm's empty 4f level may really lie below the conduction band, and narrow the gap.", "r²SCAN can choose the wrong magnetic order, or give one to a crystal that really has none."], "caution": "The crystal's structure or ground state is in some doubt; see the notes after the results.", "structure": {"cell": {"a": 9.769, "c": 6.184}, "sites": [["Sm", "6c", 0.1559, 0.3766, 0], ["Co", "2a", 0, 0, 0.1802], ["Ga", "2b", "1/3", "2/3", 0.5755], ["S", "2b", "1/3", "2/3", 0.2127], ["S", "6c", 0.0902, 0.5679, 0.7269], ["S", "6c", 0.0996, 0.2324, 0.4142]], "relaxed_in": "r²SCAN", "starting_structure": "a calculated one from the Materials Project"}, "ground_state": {"method": "r²SCAN", "program": "our DFT code", "energy_above_hull_meV_per_atom": 16, "magnetic_order_without_4f_moments": "antiferromagnetic", "kind_of_order_is_decided_in_this_method": false}, "notes_on_the_results": {"notes": ["It was stopped before it finished.", "The remaining notes are on the crystal's structure and ground state.", "In its magnetic order, a distortion shifts atoms by up to 0.02 Å, which is averaged out in the structure that is given.", "Without a U, the gap in r²SCAN of a compound with moments on an open d shell can be several times too narrow."]}, "run_times": {"this_calculation": ["Our DFT code, HSE06 single point (48 atoms, 12 k-points, spin-polarised): 3.5 h on 16 vCPUs (Intel Xeon).", "Our DFT code, HSE06 DFPT permittivity and Born charges with their ground state, unfinished (48 atoms, 12 k-points, spin-polarised): 12 h on 32 vCPUs (Intel Xeon).", "Together these used 430 vCPU-hours."]}}